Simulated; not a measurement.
{"title": "Si₂H₅* + H* → SiH₂* + SiH₄(g), at two bonded surface atoms (Ge–Si₂H₅ and Ge–H) on otherwise H-covered Ge(110)", "sort": "elimination from an adsorbed fragment", "process": "epitaxy on Ge from the vapour, or its doping, pretreatment or contamination", "equation": "Si₂H₅* + H* → SiH₂* + SiH₄(g)", "surface": "H-covered Ge(110): unreconstructed. Each dangling bond bears H, except at the reacting site. The site is two bonded surface atoms (Ge and Ge), of which the first bears Si₂H₅ and the second H. In the equation, * marks a group on the surface.", "series": [{"series": "elimination from an adsorbed fragment, as the reaction changes (crystal: Ge; face: (110); cover of the other sites: H; site: two bonded surface atoms)", "what_changes": "the reaction", "here": "Si₂H₅* + H* → SiH₂* + SiH₄(g), at two bonded surface atoms (Ge–Si₂H₅ and Ge–H)"}, {"series": "elimination from an adsorbed fragment, as the crystal changes (reaction: Si₂H₅* + H* → SiH₂* + SiH₄(g); face: (110); cover of the other sites: H; site: two bonded surface atoms)", "what_changes": "the crystal", "here": "Ge, at two bonded surface atoms (Ge–Si₂H₅ and Ge–H)"}, {"series": "elimination from an adsorbed fragment, as the face changes (reaction: Si₂H₅* + H* → SiH₂* + SiH₄(g); crystal: Ge; cover of the other sites: H)", "what_changes": "the face", "here": "(110), at two bonded surface atoms (Ge–Si₂H₅ and Ge–H)"}], "method": {"slab": "The slab has 5 atomic layers, and was built at the bulk's r²SCAN+rVV10 lattice constants. Its lowest layer is held, as is the underside's ending of H. The top's reconstruction and cover were chosen, and weren't tested against others. For this record DFT relaxed all but the 24 held atoms of the slab's 90 (Ge₆₀Si₂H₂₈), in a periodic cell of 12.00 by 11.31 Å at 90° (1.36 nm²) that is 27.5 Å high.", "dft": "Plane-wave PAW DFT in our DFT code, with a cutoff of 510 eV (around which the plane waves fade out), a 2×2 mesh of k-points shifted from Γ by 0.5 and 0.5 of a step, Gaussian smearing of 0.02 eV and a dipole correction. Each gas is one molecule in a box, at the same cutoff. Structures were converged on r²SCAN+rVV10's own forces, to 0.03 eV/Å unless a doubt says otherwise, by our optimiser, in which a learned potential only chooses the next point. Each energy is then a single point with a search for lower electronic states, magnetic ones included. The values in HSE06-D3(BJ), rev-vdW-DF2 and RPBE are such single points on r²SCAN+rVV10's structures, and not those methods' own minima or saddles. RPBE has no dispersion term, so can put a state that dispersion binds, as it does a large adsorbed molecule, far too high.", "search": "Paths were searched with the potential PET-MAD (PET-MAD-S 1.6, learned from r²SCAN without spin), with D3(BJ) added. From 2 choices of reacting atoms it relaxed 96 poses with the bonds half made, tried to climb from 5 of them to saddles, and drove the bonds from 10 other starts, and found 10 paths, repeats included. The choices were of these sorts: the group's SiH₃ leaves with the other site's H; the group's SiH₃ leaves with the other site's H, and its Si atom bonds to that site. 2 of the lowest paths were then tried in DFT. The record gives one that runs downhill from the gas if there is one, and otherwise the lowest, preferring those without side reactions. Each saddle has a negative curvature in DFT, and was followed down on both sides. A lower path, or another reaction altogether, may exist.", "zero_point_terms": "They are harmonic, from the vibrations of 15 atoms at and around the reacting bonds, with all the others held. Each is for r²SCAN+rVV10's own states, and needn't suit a method whose value is between others.", "warnings": "The optimiser's points go through the program's interface for dynamics, which can warn of a trajectory's energy whenever the search jumps to an unrelated structure. A real change of electronic state at a given structure shows against its single point, and is then listed as a doubt."}, "known_errors": ["This sort of step hasn't been checked against measurements. Where 17 of our saddles' energies from the gas were set against experiments, mostly for small molecules on silicon and metals, r²SCAN+rVV10 was off by 0.38 eV on average (70% of their mean size), and too low in 16. On the same structures the error was 0.30 eV (55%) in rev-vdW-DF2, 0.28 eV (51%) in RPBE.", "In 94 random steps of this kind, a second search with two to four times the tries found a path more than 0.1 eV lower, or one with no barrier, in 6, where barriers averaged 1.0 eV. Six slower ones hadn't ended, and neither search can find a mechanism that wasn't among its routes.", "On our structures, mostly of non-metals, VASP's single points repeated 133 of r²SCAN+rVV10's barriers to 0.008 eV on average (1% of their mean size), and 159 reaction energies to 0.012 eV (1%). A finer k-mesh moved such values by under 0.01 eV on average (under 1%), and by 0.17 eV at most.", "Energies are electronic ones, extrapolated to no smearing, with no zero-point, thermal or entropy terms and no spin–orbit coupling. They hold for this slab and coverage, and the slab's size wasn't varied for this case."], "doubts": ["Some of these results are doubtful; see the notes after them."], "reacting_bonds": {"site_and_mechanism": "the group's SiH₃ leaves with the other site's H", "bonds_to_form": ["Si85–H83"], "bonds_to_break": ["Si84–Si85", "Ge4–H83"]}, "outcome": "One saddle was found on the path.", "values": [{"quantity": "barrier", "definition": "The energy of the saddle less that of the surface before the step.", "eV": {"r²SCAN+rVV10": 2.19, "HSE06-D3(BJ)": 2.23, "rev-vdW-DF2": 1.96, "RPBE": 2.03}, "agreement": "The slab's 3 methods with dispersion span 0.27 eV, or 12% of r²SCAN+rVV10's value.", "zero_point_term_to_add_eV": {"r²SCAN+rVV10": -0.09}}, {"quantity": "reverse barrier, with further reactions", "definition": "The energy of the saddle less that of the path's end. It isn't that of the equation as written, since other bonds have changed too (in the path's end, H81–Si84 formed, and Ge11–H81 parted).", "eV": {"r²SCAN+rVV10": 0.7, "HSE06-D3(BJ)": 0.7, "rev-vdW-DF2": 0.94, "RPBE": 0.94}, "agreement": "The slab's 3 methods with dispersion span 0.24 eV, or 34% of r²SCAN+rVV10's value.", "zero_point_term_to_add_eV": {"r²SCAN+rVV10": -0.05}}, {"quantity": "reaction energy, with further reactions", "definition": "The energy of the products apart less that of the surface before the step. It's negative where the step releases energy. The surface after was relaxed from this path's end, and may not be in its lowest form. It isn't that of the equation as written, since other bonds have changed too (in the surface after the step, H81–Si84 formed, and Ge11–H81 parted).", "eV": {"r²SCAN+rVV10": 1.67, "HSE06-D3(BJ)": 1.79, "rev-vdW-DF2": 1.19, "RPBE": 0.99}, "agreement": "The slab's 3 methods with dispersion agree on the sign, and span 0.60 eV, or 36% of r²SCAN+rVV10's value. RPBE, without dispersion, has the same sign as r²SCAN+rVV10.", "zero_point_term_to_add_eV": {"r²SCAN+rVV10": -0.06}}, {"quantity": "reaction energy to the lowest product found", "definition": "The same equation's energy, to the lowest product of a separate search over sites and conformers, which a learned potential proposed and DFT relaxed. No path to that product was calculated. This case's series take this value. Its route or site, before it relaxed: the group's SiH₃ leaves with the other site's H, and its Si atom bonds to that site. In it Ge4 is bonded to Si84, Ge16, Ge7 and Ge8; Si84 is bonded to H89, H90, Ge8 and Ge4.", "eV": {"r²SCAN+rVV10": 1.59, "HSE06-D3(BJ)": 1.76, "rev-vdW-DF2": 1.5, "RPBE": 1.21}, "agreement": "The slab's 3 methods with dispersion agree on the sign, and span 0.26 eV, or 16% of r²SCAN+rVV10's value. RPBE, without dispersion, has the same sign as r²SCAN+rVV10."}, {"quantity": "reaction energy before anything leaves, with further reactions", "definition": "The energy of the path's end less that of the surface before the step. It isn't that of the equation as written, since other bonds have changed too (in the path's end, H81–Si84 formed, and Ge11–H81 parted).", "eV": {"r²SCAN+rVV10": 1.48, "HSE06-D3(BJ)": 1.53, "rev-vdW-DF2": 1.02, "RPBE": 1.09}, "agreement": "The slab's 3 methods with dispersion agree on the sign, and span 0.51 eV, or 34% of r²SCAN+rVV10's value. RPBE, without dispersion, has the same sign as r²SCAN+rVV10.", "zero_point_term_to_add_eV": {"r²SCAN+rVV10": -0.04}}, {"quantity": "desorption energy of what leaves, with further reactions", "definition": "The energy of the products apart less that of the path's end. It includes the surface's relaxation afterwards, and no barrier to it was searched for. It isn't that of the equation as written, since other bonds have changed too (in the surface after the step, H81–Si84 formed, and Ge11–H81 parted; in the path's end, H81–Si84 formed, and Ge11–H81 parted).", "eV": {"r²SCAN+rVV10": 0.19, "HSE06-D3(BJ)": 0.26, "rev-vdW-DF2": 0.17, "RPBE": -0.1}, "agreement": "The slab's 3 methods with dispersion agree on the sign, and span 0.09 eV, or 47% of r²SCAN+rVV10's value. RPBE, without dispersion, has the opposite sign to r²SCAN+rVV10.", "zero_point_term_to_add_eV": {"r²SCAN+rVV10": -0.03}}], "rate_constants": {"about": "log₁₀ of rates in s⁻¹ over one saddle at one site, by harmonic transition-state theory. Each takes its method's energies, and r²SCAN+rVV10's quantum vibrations of the atoms that the zero-point terms cover, with those under 50 cm⁻¹ raised to that. The spread is that of the methods with dispersion. It isn't the whole error, since tunnelling, other paths, anharmonic motion and the other atoms' entropy are left out. None is given where a barrier is too low for the theory, or from a molecule that the method binds by under 3kT. They haven't been checked against measurements, and aren't rates of growth or etching.", "tables": [{"of": "From the surface before the step over the saddle.", "rates": [{"celsius": 300, "log10_per_second": {"r²SCAN+rVV10": -5.2, "HSE06-D3(BJ)": -5.6, "rev-vdW-DF2": -3.2, "RPBE": -3.9}, "spread_in_decades": 2.4}, {"celsius": 400, "log10_per_second": {"r²SCAN+rVV10": -2.4, "HSE06-D3(BJ)": -2.8, "rev-vdW-DF2": -0.7, "RPBE": -1.3}, "spread_in_decades": 2.1}, {"celsius": 500, "log10_per_second": {"r²SCAN+rVV10": -0.3, "HSE06-D3(BJ)": -0.6, "rev-vdW-DF2": 1.1, "RPBE": 0.6}, "spread_in_decades": 1.7}]}]}, "states": {"about": "All of these are r²SCAN+rVV10's, unless a key names another method. An atom's number is its place in the cell, and a bonded neighbour is any atom within about 1.3 times the sum of the covalent radii, which at a saddle can be a mere contact. Energies count from the surface before the step, with any arriving gas far away. An imaginary wavenumber is from DFT's curvature along a direction that the optimiser's model gave, so its size is a lower limit. Stiff vibrations are the harmonic ones above 1300 cm⁻¹, of the atoms around the reacting bonds alone. Bader's charges are left out where their basins were doubtful, and on a slab with covalent bonds between like atoms, where their signs can mislead. Löwdin's are on another scale, and are too positive by the electrons that their orbitals miss, as their mean shows. A slab's gap and edges are those of the whole thin slab at its k-points, surface states and underside included, so they aren't the material's own. Those points omit Γ, so they can overstate even the slab's gap, and serve only to compare states. Where a molecule has no bound empty level, its LUMO is a state of its box. The dipole is the whole cell's, and is positive where its positive end is on top.", "in_order": [{"state": "the surface before the step", "is": "a minimum", "energy_eV": 0.0, "lengths_Å": {"Si85–H83": 4.19, "Si84–Si85": 2.34, "Ge4–H83": 1.54}, "stiff_vibrations_per_cm": [2033, 2044, 2061, 2185, 2204, 2208, 2214, 2219], "bonded_neighbours_Å": {"Ge4": "H83 1.54, Ge16 2.43, Ge7 2.44, Ge8 2.44", "H83": "Ge4 1.54", "Si84": "H89 1.49, H90 1.49, Si85 2.34, Ge8 2.39", "Si85": "H87 1.49, H88 1.49, H86 1.49, Si84 2.34"}, "loewdin_charges_e": {"Ge4": 0.09, "H83": -0.03, "Si84": 0.27, "Si85": 0.4, "mean of all atoms": 0.03}, "gap_eV": {"r²SCAN+rVV10": 2.1, "HSE06-D3(BJ)": 2.46}, "band_edges_from_the_vacuum_eV": {"r²SCAN+rVV10": {"highest_filled": -4.96, "lowest_empty": -2.86}, "HSE06-D3(BJ)": {"highest_filled": -5.13, "lowest_empty": -2.67}}, "dipole_e_Å": 0.01}, {"state": "the path's start", "is": "a minimum", "energy_eV": 0.0, "lengths_Å": {"Si85–H83": 3.35, "Si84–Si85": 2.34, "Ge4–H83": 1.54}}, {"state": "the saddle", "is": "a saddle", "energy_eV": 2.19, "lengths_Å": {"Si85–H83": 1.63, "Si84–Si85": 2.69, "Ge4–H83": 2.11}, "angles_deg": {"Si84–Si85–H83": 44, "Ge4–H83–Si85": 137}, "imaginary_wavenumber_per_cm": 735, "stiff_vibrations_per_cm": [1514, 1988, 1991, 2167, 2178, 2208, 2252, 2275], "bonded_neighbours_Å": {"Ge4": "Ge16 2.47, Ge7 2.47, Ge8 2.48", "H83": "Si85 1.63, Si84 1.90", "Si84": "H90 1.49, H89 1.49, H83 1.90, Ge8 2.37, Si85 2.69", "Si85": "H87 1.48, H88 1.48, H86 1.49, H83 1.63, Si84 2.69"}, "loewdin_charges_e": {"Ge4": -0.17, "H83": 0.0, "Si84": 0.43, "Si85": 0.59, "mean of all atoms": 0.03}, "gap_eV": {"r²SCAN+rVV10": 1.66, "HSE06-D3(BJ)": 2.03}, "dipole_e_Å": 0.4}, {"state": "the path's end", "is": "a minimum", "energy_eV": 1.48, "lengths_Å": {"Si85–H83": 1.48, "Si84–Si85": 4.07, "Ge4–H83": 3.36}, "stiff_vibrations_per_cm": [1741, 2005, 2196, 2210, 2212, 2222, 2234, 2244], "bonded_neighbours_Å": {"Ge4": "Ge7 2.49, Ge16 2.51, Ge8 2.52", "H83": "Si85 1.48", "Si84": "H90 1.49, H89 1.49, H81 1.54, Ge8 2.39", "Si85": "H88 1.48, H87 1.48, H83 1.48, H86 1.49"}, "loewdin_charges_e": {"Ge4": -0.12, "H83": -0.1, "Si84": 0.43, "Si85": 0.53, "mean of all atoms": 0.03}, "gap_eV": {"r²SCAN+rVV10": 0.72, "HSE06-D3(BJ)": 1.0}, "dipole_e_Å": -0.06, "other_bonds_since_the_reactants": "H81–Si84 formed, and Ge11–H81 parted"}, {"state": "the surface after the step", "is": "a minimum", "stiff_vibrations_per_cm": [1767, 2004, 2196, 2214], "bonded_neighbours_Å": {"Ge4": "Ge7 2.49, Ge16 2.52, Ge8 2.52", "Si84": "H90 1.48, H89 1.49, H81 1.54, Ge8 2.39"}, "loewdin_charges_e": {"Ge4": -0.11, "Si84": 0.44, "mean of all atoms": 0.03}, "gap_eV": {"r²SCAN+rVV10": 0.73, "HSE06-D3(BJ)": 1.01}, "band_edges_from_the_vacuum_eV": {"r²SCAN+rVV10": {"highest_filled": -4.94, "lowest_empty": -4.21}, "HSE06-D3(BJ)": {"highest_filled": -5.06, "lowest_empty": -4.05}}, "dipole_e_Å": -0.05, "other_bonds_since_the_reactants": "H81–Si84 formed, and Ge11–H81 parted"}, {"state": "the leaving gas", "is": "a molecule of SiH₄", "lengths_Å": {"Si85–H83": 1.48}, "stiff_vibrations_per_cm": [2236, 2242, 2242, 2243], "bonded_neighbours_Å": {"H83": "Si85 1.48", "Si85": "H87 1.48, H83 1.48, H88 1.48, H86 1.48"}, "loewdin_charges_e": {"H83": -0.08, "Si85": 0.56, "mean of all atoms": 0.05}, "homo_lumo_gap_eV": {"r²SCAN+rVV10": 8.81, "HSE06-D3(BJ)": 9.02}}]}, "structures": {"about": "Positions in Å of the reacting groups and the atoms that hold them, with the vacuum along +z. The slab is periodic in its plane, so two bonded atoms may be printed a cell apart. The minima and saddles are r²SCAN+rVV10's.", "the path's start": "Ge4 2.01 4.25 15.18; Ge7 0.01 5.63 15.19; Ge8 4.01 5.65 15.25; Ge16 2.00 2.83 13.21; H81 6.03 9.03 16.45; H83 1.99 3.33 16.41; Si84 4.21 6.65 17.41; Si85 3.18 5.19 18.93; H86 3.42 5.63 20.33; H87 1.72 5.16 18.68; H88 3.73 3.82 18.76; H89 5.66 6.76 17.73; H90 3.62 8.01 17.52", "the saddle": "Ge4 2.03 4.06 15.42; Ge7 0.10 5.59 15.19; Ge8 3.96 5.57 15.04; Ge16 1.98 2.84 13.28; H81 5.98 9.00 16.44; H83 2.81 4.80 17.23; Si84 3.88 6.37 17.27; Si85 2.42 4.72 18.82; H86 2.89 5.63 19.90; H87 0.96 4.81 18.69; H88 2.94 3.36 19.07; H89 5.04 6.19 18.17; H90 3.05 7.51 17.75", "the path's end": "Ge4 2.03 4.04 15.64; Ge7 0.13 5.59 15.23; Ge8 3.94 5.64 15.24; Ge16 1.99 2.97 13.37; H81 5.25 8.39 16.30; H83 3.88 4.47 18.42; Si84 4.58 7.17 16.97; Si85 2.63 4.40 19.22; H86 2.94 4.83 20.61; H87 1.62 5.32 18.65; H88 2.12 3.01 19.24; H89 5.64 6.61 17.85; H90 3.49 7.71 17.82"}, "notes_on_the_results": {"doubts": ["By the path's end, H81–Si84 formed, and Ge11–H81 parted too. The equation doesn't show that, and the energies include it."]}, "run_times": ["relaxations with the learned potential PET-MAD and D3(BJ) (90 atoms): 25 s on 8 vCPUs (AMD EPYC).", "search for the step's paths with the learned potential PET-MAD and D3(BJ) (90 atoms): 1,789 s on 16 vCPUs (AMD EPYC).", "r²SCAN+rVV10 relaxation in our DFT code, with the learned potential PET-MAD choosing the steps, 3 runs (85 to 90 atoms): 65 to 101 s each on 16 vCPUs (AMD EPYC).", "r²SCAN+rVV10 single point in our DFT code, with a search for lower electronic states, 7 runs (85 to 90 atoms): 157 to 621 s each on 16 vCPUs (AMD EPYC, Intel Xeon).", "r²SCAN+rVV10 search for saddles and their ends in our DFT code, with the learned potential PET-MAD choosing the steps (90 atoms): 2,263 s on 16 vCPUs (Intel Xeon).", "r²SCAN+rVV10 relaxation of a molecule in our DFT code, with the learned potential PET-MAD choosing the steps (5 atoms): 25 s on 8 vCPUs (Intel Xeon).", "r²SCAN+rVV10 single point of a molecule in our DFT code, with a search for lower electronic states (5 atoms): 47 s on 8 vCPUs (Intel Xeon).", "rev-vdW-DF2 single point of a molecule in our DFT code, with a search for lower electronic states (5 atoms): 13 s on 8 vCPUs (AMD EPYC 9755).", "RPBE single point of a molecule in our DFT code, with a search for lower electronic states (5 atoms): 6 s on 8 vCPUs (AMD EPYC 9755).", "HSE06-D3(BJ) single point of a molecule in our DFT code, with a search for lower electronic states (5 atoms): 14 s on 8 vCPUs (AMD EPYC 9755).", "rev-vdW-DF2 single point in our DFT code, with a search for lower electronic states, 2 runs (85 to 90 atoms): 123 to 199 s each on 16 vCPUs (AMD EPYC, Intel Xeon).", "RPBE single point in our DFT code, with a search for lower electronic states, 2 runs (85 to 90 atoms): 113 to 159 s each on 16 vCPUs (AMD EPYC, Intel Xeon).", "HSE06-D3(BJ) single point in our DFT code, with a search for lower electronic states (90 atoms): 20 s on one H200.", "rev-vdW-DF2 single points on 3 structures in our DFT code, with a search for lower electronic states (90 atoms): 379 s on 16 vCPUs (AMD EPYC).", "RPBE single points on 3 structures in our DFT code, with a search for lower electronic states (90 atoms): 576 s on 16 vCPUs (Intel Xeon).", "HSE06-D3(BJ) single points on 3 structures in our DFT code, with a search for lower electronic states (90 atoms): 69 s on one H100.", "r²SCAN+rVV10 force constants by finite differences in our DFT code, 4 runs (85 to 90 atoms): 1,062 to 2,438 s each on 16 vCPUs (AMD EPYC, Intel Xeon).", "r²SCAN+rVV10 force constants by finite differences in our DFT code (5 atoms): 118 s on 8 vCPUs (Intel Xeon).", "search for the lowest product with the learned potential PET-MAD and D3(BJ) (90 atoms): 243 s on 16 vCPUs (AMD EPYC).", "HSE06-D3(BJ) single point in our DFT code, with a search for lower electronic states (85 atoms): 23 s on one H100.", "ωB97M-V single point in our DFT code, with a search for lower electronic states (85 atoms): 62 s on one H100."]}